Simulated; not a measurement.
{"property": "adsorption energy", "adsorbate": "N2H4", "adsorbate_name": "hydrazine", "adsorbate_formula": "H4N2", "surface": "θ-TaN(0001), with a full layer of NH in the places of the next N", "series": ["Adsorption of N2H4 on NHx-ended nitrides, changing the nitride"], "definition": "The energy of the slab with one adsorbate, less those of the relaxed clean slab and the free adsorbate, so that a negative one means binding. It has no zero-point, thermal or spin–orbit term.", "method": "Plane-wave PAW DFT, with a dipole correction and Gaussian smearing of 0.2 eV, extrapolated to none. r²SCAN+rVV10 relaxed the slabs at a cutoff of 570 eV with a shifted 2×2 mesh, and their energies are single points with a shifted 3×3 mesh. rev-vdW-DF2 and vdW-DF2 each relaxed the lowest structure and its references again, with no search of its own (so a looser form may be lower in it) and with the slab scaled to its own lattice, at 510 eV (570 for vdW-DF2). The free adsorbate is in a box, at Γ with 0.01 eV of smearing. The DFT code's cutoffs are the middle of a smooth edge, and its single points have its search for lower electronic states. The slab's runs have no spin.", "slab": "The slab was cut from the bulk crystal, with 7 atomic layers, and Ta outermost on both sides. The lowest 3 are held at the bulk's places. Its cell has 48 Ta, 48 N and 12 H, and one adsorbate on one side, which is 1.12 per nm².", "search": "The learned potential PET-MAD with D3 and another learned potential proposed poses from 208 starts and 48 further moves. DFT took a few steps in 10 trials, and went on to relax 4. The search was for the whole molecule, and didn't look for its reactions, whose products may lie much lower. Starts were put in contact, so a barrier may lie between the gas and a structure here.", "known_errors": "This sort of face wasn't checked against measurements. On others r²SCAN+rVV10 mostly bound small adsorbates too strongly, with mean errors of 23% for atoms, radicals and CO on bare metals, 31% for other molecules there and 41% on bare conducting compounds. Against the RPA on its own structures, on Cu, Ru, Mo and TiN, r²SCAN+rVV10 bound molecules more strongly by 0.42 eV on average (44%, in 38 cases), and atoms and radicals by 0.45 eV (12%, in 17). rev-vdW-DF2 did so by 21% and 13%. In 70 random cases, two searches that were at least as thorough as this one differed by over 0.05 eV in five (by up to 1.2 eV, or about 50%), and in a sixth only one of them found a minimum with the molecule whole. So a lower structure is missed in a few per cent or more. In 25 cases, 1.3 to 2 times the area moved the energy by 0.02 eV on average (1%), and 0.19 at most. On ten metallic faces two more held layers moved CO's and O's energies by 0.06 eV on average (2%), and by 0.13 at most.", "notes": ["θ-TaN has the structure of WC, and isn't the usual hexagonal phase, ε. Barrier films are mostly cubic or amorphous. The full, ordered layer is an idealised ending."], "adsorption_energy_eV": {"r²SCAN+rVV10": -0.36, "rev-vdW-DF2": -0.31, "vdW-DF2": -0.3}, "agreement": "The 3 functionals agree on the sign. They span 0.06 eV, or 17% of r²SCAN+rVV10's value.", "in_r²SCAN+rVV10": {"geometry": {"about": "A bond here is a distance within 0.4 Å of the sum of two covalent radii, or 0.3 Å with H.", "binding": "No atom of it is within bonding distance of the surface. It accepts 1 hydrogen bond.", "hydrogen_bonds_ang": [{"surface N–H···N": 2.17}], "height_of_its_lowest_N_over_the_outermost_N_ang": 2.79, "its_most_changed_bonds_free_and_adsorbed_ang": {"N–H": [[1.011, 1.017], [1.015, 1.017], [1.011, 1.012], [1.015, 1.016]], "N–N": [[1.434, 1.434]]}, "largest_move_in_the_slab_but_for_H_ang": {"N": 0.02}, "shortest_distance_to_its_periodic_images_ang": 7.97}, "parts_of_the_energy_eV": {"straining_the_slab": 0.04, "straining_the_adsorbate": 0.0, "joining_the_two_in_those_shapes": -0.4}, "rVV10's_term_within_the_whole_eV": -0.18, "bader_charges_e": {"net_on_the_adsorbate's_atoms": 0.0, "at_its_closest_bonds_before_and_after": {"surface H (which had bonds to 1 N)": [0.35, 0.41], "adsorbate N (which had bonds to 2 H and 1 N)": [-0.69, -0.7]}}, "dipole_of_the_free_adsorbate_debye": 1.91, "work_function_clean_and_covered_eV": [2.97, 2.68], "vibrations": {"about": "Harmonic and unscaled. The slab is fixed. Modes against the surface are rough, and those under 100 cm⁻¹ aren't listed.", "free_per_cm": [3555, 3549, 3451, 3439, 1686, 1671, 1332, 1302, 1119, 990, 799, 427], "adsorbed_per_cm": [3547, 3495, 3430, 3404, 1686, 1663, 1350, 1299, 1119, 1023, 823, 493, 222, 157, 104], "change_of_zero_point_energy_on_adsorption_eV": 0.04}, "other_relaxed_structures": [{"binding": "No atom of it is within bonding distance of the surface, and it has no ordinary hydrogen bond.", "energy_from_the_same_zero_eV": -0.34}], "structure": {"about": "In Å, from the slab's nearest atom, with z along the outward normal.", "cell_ang": [[10.15, 0.0, 0.0], [-5.075, 8.79, 0.0], [0.0, 0.0, 28.0]], "adsorbate": ["N -1.74 0.14 1.78", "N -2.71 1.15 2.11", "H -1.96 -0.74 2.23", "H -1.80 0.00 0.78", "H -2.40 1.60 2.97", "H -3.63 0.75 2.28"], "nearest_atoms_of_the_slab": ["H 0.00 0.00 0.00", "H -2.72 1.58 -0.01", "H -2.73 -1.62 0.00", "N -2.66 1.43 -1.01", "N -0.10 -0.05 -1.01", "N -2.66 -1.53 -1.00", "H -5.21 -0.04 0.01", "H -0.13 2.86 0.01", "Ta -0.97 1.40 -2.24", "Ta -3.49 -0.05 -2.23", "Ta -0.96 -1.52 -2.23", "H -5.16 2.88 0.00", "H -0.09 -2.99 0.01", "N -5.19 -0.05 -1.00", "N -0.12 2.87 -1.01", "H -2.65 4.32 0.00", "N -0.11 -2.99 -1.00"]}}, "as_the_other_functionals_relaxed_it": {"rev-vdW-DF2": {"lattice_longer_by_percent": 0.3, "distance_from_its_H_to_H_ang": 1.98}, "vdW-DF2": {"lattice_longer_by_percent": 2.7, "distance_from_its_H_to_H_ang": 2.06}}, "orbital_levels_from_the_vacuum_eV": {"about": "An empty level within 1.2 eV of the vacuum is left out.", "r²SCAN+rVV10": {"free_adsorbate": {"highest_filled": -6.03}}}, "runs_below": "They are those on the slab with its adsorbate, and any that ran out of memory. The references' had like inputs, and are left out with their warnings. The first steps were stopped after six on purpose, which the DFT code can call a failure.", "run_times": ["relaxations with a learned potential, and not DFT (114 atoms): 21 s on one shared H100.", "search for poses with the learned potential PET-MAD-S 1.6.0 and D3 (114 atoms): 1,460 s on 16 vCPUs (AMD EPYC).", "r²SCAN+rVV10 first steps from several poses in the DFT code, 3 runs (114 atoms): 564 to 885 s each on 8 vCPUs (AMD EPYC).", "r²SCAN+rVV10 relaxation (114 atoms): 406 s on 8 vCPUs (AMD EPYC).", "r²SCAN+rVV10 forces at displaced structures, for vibrations, in the DFT code (114 atoms): 4,355 s on 8 vCPUs (Intel Xeon).", "run in the DFT code that needed more memory, 2 runs: 680 to 1,082 s each on 8 vCPUs (AMD EPYC).", "r²SCAN+rVV10 single point (114 atoms): 1,311 s on 16 vCPUs (Intel Xeon).", "r²SCAN+rVV10 single point, 2 runs (114 atoms): 604 to 1,284 s each on 8 vCPUs (AMD EPYC, Intel Xeon).", "rev-vdW-DF2 relaxation (114 atoms): 872 s on 8 vCPUs (Intel Xeon).", "rev-vdW-DF2 single point (114 atoms): 286 s on 8 vCPUs (Intel Xeon).", "vdW-DF2 relaxation (114 atoms): 360 s on 8 vCPUs (Intel Xeon).", "vdW-DF2 single point (114 atoms): 207 s on 8 vCPUs (AMD EPYC)."]}